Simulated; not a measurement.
{"material": "amorphous Si₀.₇Er₀.₃O₁.₈₅ on 4H-SiC", "family": "amorphous insulators on GaN and silicon carbide", "design": {"channel": "4H-SiC", "host": "Si", "guest": "Er", "share": 0.3, "nitrogen": 0}, "what": "one periodic stack of amorphous Si₀.₇Er₀.₃O₁.₈₅ and 4H-SiC(0001), with two interfaces", "formula": "Er10C120H24O75Si144", "method": "Quenched from the melt with the learned potential PET-MAD, and partly relaxed in r²SCAN (our DFT code) with the channel's inner planes held. The barriers use this stack's line-up, HSE06 edges for the channel, and dielectric-dependent PBE0 edges for the vibrating glass. The channel is two mirrored halves, whose backs are capped with hydrogen and face each other across a gap.", "check_against_measurements": {"summary": "Barriers for holes were compared with 18 photoemission values from three groups, mostly of simple oxides on GaN. A change of insulator within one group's values was 0.63 eV off, against 1.03 eV for predicting no change, but among the metal oxides alone it was hardly better than predicting no change. Barriers for electrons failed the same check (1.6 eV off, no better than no change), and oxynitrides, the interface's own dipole and the other properties are unchecked.", "properties": {"barrier for holes": {"bar": "missed, with an error in a change of 0.63 eV, where 0.5 was allowed and predicting no change gives 1.03", "least_change_taken_as_resolved": "0.65 eV"}}, "failed": {"barrier for electrons": "an error in a change of 1.63 eV, against a bar of 0.50 and 1.60 for predicting no change"}}, "known_limit": "Against 12 measured cases on GaN and SiC, ten of this method's conduction edges were within about 0.8 eV, as often high as low. MgO's was about 3 eV too low, and that of an oxide of Al and Ti 1.5 eV too high. So a change in the barrier for electrons between insulators was no better than predicting none. Where our DFT code holds a lanthanide's 4f shell in the core, it uses pslibrary's PAW files with an added f projector. That projector was set by agreement with VASP, so a repeat in VASP isn't wholly independent.", "caveats": ["The learned potential treated Er as Y. DFT has Er with its 4f shell in the core, so the edges leave out any 4f levels.", "By our own rule, a cell is partly crystallised if its cations' strongest Bragg peak is over half a perfect crystal's. Glassy ones have 0.15 to 0.4 of it, and some lie between.", "The hybrid's gaps of these glasses can miss those of real films by about 2 eV either way. Silica's is 9.9 eV against a measured 8.9 (Afanas'ev and Stesmans, 2000), and MgO's barriers on GaN are 2.3 eV for holes and 0.1 for electrons, against a measured 1.2 and 2.8 (Supardan and colleagues, 2019)."], "against_photoemission": "This very pair wasn't compared. In the check's SiO₂ on 4H-SiC, the insulator's conduction edge over the channel's valence edge is 0.13 eV above one group's measured value, and the barrier for holes is 0.88 eV above one group's measured value. This design may miss by another amount.", "quench_ps": 13.8, "partly_crystallised": false, "strongest_bragg_peak_of_the_cations": 0.241, "barriers_ev": {"electrons": 2.264, "holes": 2.492}, "r2scan_gap_at_one_k_point_ev": 2.992, "largest_force_left_ev_angstrom": 0.11, "structure_from_learned_potential": {"lattice_angstrom": [[9.228, 5.328, 0.0], [-9.228, 5.328, 0.0], [0.0, 0.0, 45.118]], "sites_fractional": [["Si", 0.0053, 0.5037, 0.6056], ["Si", 0.1659, 0.8322, 0.6075], ["Si", 0.0016, 0.0014, 0.6084], ["Si", 0.1705, 0.3359, 0.6076], ["Si", 0.3352, 0.6708, 0.6061], ["Si", 0.3358, 0.1731, 0.6083], ["Si", 0.5013, 0.5026, 0.6068], ["Si", 0.6674, 0.8322, 0.6074], ["Si", 0.5082, 0.0072, 0.6084], ["Si", 0.674, 0.3423, 0.6069], ["Si", 0.8369, 0.6688, 0.6086], ["Si", 0.8344, 0.1716, 0.607], ["C", 0.17, 0.671, 0.5919], ["C", 0.336, 0.0029, 0.5963], ["C", 0.1683, 0.1686, 0.5936], ["C", 0.3349, 0.5036, 0.593], ["C", 0.5032, 0.8378, 0.594], ["C", 0.5034, 0.3363, 0.5935], ["C", 0.6689, 0.6677, 0.5938], ["C", 0.8337, 0.0019, 0.5945], ["C", 0.669, 0.1722, 0.593], ["C", 0.8388, 0.5046, 0.5929], ["C", 0.0026, 0.8356, 0.5936], ["C", 0.0034, 0.3347, 0.5938], ["Si", 0.1669, 0.6675, 0.5509], ["Si", 0.3336, 0.0006, 0.5524], ["Si", 0.1669, 0.1668, 0.5519], ["Si", 0.3334, 0.5004, 0.5514], ["Si", 0.5007, 0.8343, 0.5517], ["Si", 0.5005, 0.3337, 0.5516], ["Si", 0.6671, 0.6667, 0.5518], ["Si", 0.8333, 0.0001, 0.552], ["Si", 0.6668, 0.1675, 0.5514], ["Si", 0.8342, 0.501, 0.5514], ["Si", 0.0005, 0.8335, 0.5519], ["Si", 0.0007, 0.3332, 0.5516], ["C", 0.1667, 0.5, 0.5378], ["C", 0.3333, 0.8333, 0.5378], ["C", 0.1667, 1.0, 0.5378], ["C", 0.3333, 0.3333, 0.5378], ["C", 0.5, 0.6667, 0.5378], ["C", 0.5, 0.1667, 0.5378], ["C", 0.6667, 0.5, 0.5378], ["C", 0.8333, 0.8333, 0.5378], ["C", 0.6667, 1.0, 0.5378], ["C", 0.8333, 0.3333, 0.5378], ["C", 0.0, 0.6667, 0.5378], ["C", 0.0, 0.1667, 0.5378], ["Si", 0.1667, 0.5, 0.4958], ["Si", 0.3333, 0.8333, 0.4958], ["Si", 0.1667, 1.0, 0.4958], ["Si", 0.3333, 0.3333, 0.4958], ["Si", 0.5, 0.6667, 0.4958], ["Si", 0.5, 0.1667, 0.4958], ["Si", 0.6667, 0.5, 0.4958], ["Si", 0.8333, 0.8333, 0.4958], ["Si", 0.6667, 1.0, 0.4958], ["Si", 0.8333, 0.3333, 0.4958], ["Si", 0.0, 0.6667, 0.4958], ["Si", 0.0, 0.1667, 0.4958], ["C", 0.1667, 0.6667, 0.4818], ["C", 0.3333, 0.0, 0.4818], ["C", 0.1667, 0.1667, 0.4818], ["C", 0.3333, 0.5, 0.4818], ["C", 0.5, 0.8333, 0.4818], ["C", 0.5, 0.3333, 0.4818], ["C", 0.6667, 0.6667, 0.4818], ["C", 0.8333, 0.0, 0.4818], ["C", 0.6667, 0.1667, 0.4818], ["C", 0.8333, 0.5, 0.4818], ["C", 0.0, 0.8333, 0.4818], ["C", 0.0, 0.3333, 0.4818], ["Si", 0.1667, 0.6667, 0.44], ["Si", 0.3333, 0.0, 0.44], ["Si", 0.1667, 0.1667, 0.44], ["Si", 0.3333, 0.5, 0.44], ["Si", 0.5, 0.8333, 0.44], ["Si", 0.5, 0.3333, 0.44], ["Si", 0.6667, 0.6667, 0.44], ["Si", 0.8333, 0.0, 0.44], ["Si", 0.6667, 0.1667, 0.44], ["Si", 0.8333, 0.5, 0.44], ["Si", 0.0, 0.8333, 0.44], ["Si", 0.0, 0.3333, 0.44], ["C", 1.0, 0.5, 0.4261], ["C", 0.1667, 0.8333, 0.4261], ["C", 0.0, 0.0, 0.4261], ["C", 0.1667, 0.3333, 0.4261], ["C", 0.3333, 0.6667, 0.4261], ["C", 0.3333, 0.1667, 0.4261], ["C", 0.5, 0.5, 0.4261], ["C", 0.6667, 0.8333, 0.4261], ["C", 0.5, 1.0, 0.4261], ["C", 0.6667, 0.3333, 0.4261], ["C", 0.8333, 0.6667, 0.4261], ["C", 0.8333, 0.1667, 0.4261], ["Si", 1.0, 0.5, 0.3842], ["Si", 0.1667, 0.8333, 0.3842], ["Si", 0.0, 0.0, 0.3842], ["Si", 0.1667, 0.3333, 0.3842], ["Si", 0.3333, 0.6667, 0.3842], ["Si", 0.3333, 0.1667, 0.3842], ["Si", 0.5, 0.5, 0.3842], ["Si", 0.6667, 0.8333, 0.3842], ["Si", 0.5, 1.0, 0.3842], ["Si", 0.6667, 0.3333, 0.3842], ["Si", 0.8333, 0.6667, 0.3842], ["Si", 0.8333, 0.1667, 0.3842], ["C", 0.1667, 0.6667, 0.3702], ["C", 0.3333, 0.0, 0.3702], ["C", 0.1667, 0.1667, 0.3702], ["C", 0.3333, 0.5, 0.3702], ["C", 0.5, 0.8333, 0.3702], ["C", 0.5, 0.3333, 0.3702], ["C", 0.6667, 0.6667, 0.3702], ["C", 0.8333, 0.0, 0.3702], ["C", 0.6667, 0.1667, 0.3702], ["C", 0.8333, 0.5, 0.3702], ["C", 0.0, 0.8333, 0.3702], ["C", 0.0, 0.3333, 0.3702], ["H", 0.1667, 0.6667, 0.3465], ["H", 0.3333, 0.0, 0.3465], ["H", 0.1667, 0.1667, 0.3465], ["H", 0.3333, 0.5, 0.3465], ["H", 0.5, 0.8333, 0.3465], ["H", 0.5, 0.3333, 0.3465], ["H", 0.6667, 0.6667, 0.3465], ["H", 0.8333, 0.0, 0.3465], ["H", 0.6667, 0.1667, 0.3465], ["H", 0.8333, 0.5, 0.3465], ["H", 0.0, 0.8333, 0.3465], ["H", 0.0, 0.3333, 0.3465], ["Si", 0.9986, 0.4967, 0.0027], ["Si", 0.1617, 0.8346, 0.0012], ["Si", 0.9913, 0.9974, 0.0002], ["Si", 0.1617, 0.3347, 0.9966], ["Si", 0.3324, 0.671, 0.9981], ["Si", 0.3277, 0.1655, 0.9998], ["Si", 0.4991, 0.5009, 0.9986], ["Si", 0.6658, 0.838, 0.002], ["Si", 0.4908, 0.9972, 0.999], ["Si", 0.6657, 0.3339, 0.0014], ["Si", 0.8336, 0.6625, 0.9993], ["Si", 0.8338, 0.1635, 0.0012], ["C", 0.1661, 0.667, 0.0135], ["C", 0.3303, 0.0014, 0.0145], ["C", 0.1612, 0.1665, 0.0124], ["C", 0.3316, 0.502, 0.0115], ["C", 0.4962, 0.834, 0.0137], ["C", 0.4973, 0.3332, 0.0132], ["C", 0.6667, 0.6671, 0.0126], ["C", 0.8309, 0.999, 0.0161], ["C", 0.6625, 0.1638, 0.0124], ["C", 0.8317, 0.4986, 0.0153], ["C", 0.9936, 0.8317, 0.014], ["C", 0.9988, 0.3315, 0.0147], ["Si", 0.1674, 0.6668, 0.0558], ["Si", 0.3332, 0.0006, 0.056], ["Si", 0.1655, 0.1668, 0.0551], ["Si", 0.3327, 0.5004, 0.0547], ["Si", 0.4988, 0.8333, 0.0558], ["Si", 0.4993, 0.3333, 0.0556], ["Si", 0.667, 0.6666, 0.0554], ["Si", 0.8335, 0.9999, 0.0569], ["Si", 0.6656, 0.1658, 0.0555], ["Si", 0.833, 0.5, 0.0566], ["Si", 0.9985, 0.8331, 0.0559], ["Si", 0.0004, 0.3328, 0.0561], ["C", 0.1667, 0.5, 0.0696], ["C", 0.3333, 0.8333, 0.0696], ["C", 0.1667, 1.0, 0.0696], ["C", 0.3333, 0.3333, 0.0696], ["C", 0.5, 0.6667, 0.0696], ["C", 0.5, 0.1667, 0.0696], ["C", 0.6667, 0.5, 0.0696], ["C", 0.8333, 0.8333, 0.0696], ["C", 0.6667, 1.0, 0.0696], ["C", 0.8333, 0.3333, 0.0696], ["C", 0.0, 0.6667, 0.0696], ["C", 0.0, 0.1667, 0.0696], ["Si", 0.1667, 0.5, 0.1116], ["Si", 0.3333, 0.8333, 0.1116], ["Si", 0.1667, 1.0, 0.1116], ["Si", 0.3333, 0.3333, 0.1116], ["Si", 0.5, 0.6667, 0.1116], ["Si", 0.5, 0.1667, 0.1116], ["Si", 0.6667, 0.5, 0.1116], ["Si", 0.8333, 0.8333, 0.1116], ["Si", 0.6667, 1.0, 0.1116], ["Si", 0.8333, 0.3333, 0.1116], ["Si", 0.0, 0.6667, 0.1116], ["Si", 0.0, 0.1667, 0.1116], ["C", 0.1667, 0.6667, 0.1256], ["C", 0.3333, 0.0, 0.1256], ["C", 0.1667, 0.1667, 0.1256], ["C", 0.3333, 0.5, 0.1256], ["C", 0.5, 0.8333, 0.1256], ["C", 0.5, 0.3333, 0.1256], ["C", 0.6667, 0.6667, 0.1256], ["C", 0.8333, 0.0, 0.1256], ["C", 0.6667, 0.1667, 0.1256], ["C", 0.8333, 0.5, 0.1256], ["C", 0.0, 0.8333, 0.1256], ["C", 0.0, 0.3333, 0.1256], ["Si", 0.1667, 0.6667, 0.1674], ["Si", 0.3333, 0.0, 0.1674], ["Si", 0.1667, 0.1667, 0.1674], ["Si", 0.3333, 0.5, 0.1674], ["Si", 0.5, 0.8333, 0.1674], ["Si", 0.5, 0.3333, 0.1674], ["Si", 0.6667, 0.6667, 0.1674], ["Si", 0.8333, 0.0, 0.1674], ["Si", 0.6667, 0.1667, 0.1674], ["Si", 0.8333, 0.5, 0.1674], ["Si", 0.0, 0.8333, 0.1674], ["Si", 0.0, 0.3333, 0.1674], ["C", 1.0, 0.5, 0.1813], ["C", 0.1667, 0.8333, 0.1813], ["C", 0.0, 0.0, 0.1813], ["C", 0.1667, 0.3333, 0.1813], ["C", 0.3333, 0.6667, 0.1813], ["C", 0.3333, 0.1667, 0.1813], ["C", 0.5, 0.5, 0.1813], ["C", 0.6667, 0.8333, 0.1813], ["C", 0.5, 1.0, 0.1813], ["C", 0.6667, 0.3333, 0.1813], ["C", 0.8333, 0.6667, 0.1813], ["C", 0.8333, 0.1667, 0.1813], ["Si", 1.0, 0.5, 0.2232], ["Si", 0.1667, 0.8333, 0.2232], ["Si", 0.0, 0.0, 0.2232], ["Si", 0.1667, 0.3333, 0.2232], ["Si", 0.3333, 0.6667, 0.2232], ["Si", 0.3333, 0.1667, 0.2232], ["Si", 0.5, 0.5, 0.2232], ["Si", 0.6667, 0.8333, 0.2232], ["Si", 0.5, 1.0, 0.2232], ["Si", 0.6667, 0.3333, 0.2232], ["Si", 0.8333, 0.6667, 0.2232], ["Si", 0.8333, 0.1667, 0.2232], ["C", 0.1667, 0.6667, 0.2372], ["C", 0.3333, 0.0, 0.2372], ["C", 0.1667, 0.1667, 0.2372], ["C", 0.3333, 0.5, 0.2372], ["C", 0.5, 0.8333, 0.2372], ["C", 0.5, 0.3333, 0.2372], ["C", 0.6667, 0.6667, 0.2372], ["C", 0.8333, 0.0, 0.2372], ["C", 0.6667, 0.1667, 0.2372], ["C", 0.8333, 0.5, 0.2372], ["C", 0.0, 0.8333, 0.2372], ["C", 0.0, 0.3333, 0.2372], ["H", 0.1667, 0.6667, 0.2609], ["H", 0.3333, 0.0, 0.2609], ["H", 0.1667, 0.1667, 0.2609], ["H", 0.3333, 0.5, 0.2609], ["H", 0.5, 0.8333, 0.2609], ["H", 0.5, 0.3333, 0.2609], ["H", 0.6667, 0.6667, 0.2609], ["H", 0.8333, 0.0, 0.2609], ["H", 0.6667, 0.1667, 0.2609], ["H", 0.8333, 0.5, 0.2609], ["H", 0.0, 0.8333, 0.2609], ["H", 0.0, 0.3333, 0.2609], ["Si", 0.728, 0.3877, 0.6781], ["O", 0.2489, 0.8259, 0.9181], ["O", 0.4645, 0.982, 0.9624], ["O", 0.9502, 0.0039, 0.7521], ["O", 0.5004, 0.1787, 0.8553], ["O", 0.325, 0.1671, 0.9634], ["O", 0.4792, 0.4866, 0.6429], ["Si", 0.9307, 0.5431, 0.7718], ["Si", 0.0278, 0.5227, 0.7125], ["Si", 0.3768, 0.2522, 0.7691], ["Si", 0.6172, 0.7281, 0.7249], ["O", 0.2584, 0.9275, 0.8655], ["O", 0.716, 0.2369, 0.8169], ["O", 0.8272, 0.0902, 0.9173], ["O", 0.9875, 0.4411, 0.7881], ["O", 0.3999, 0.3929, 0.7868], ["O", 0.9998, 0.9935, 0.6439], ["O", 0.6743, 0.8616, 0.9659], ["O", 0.0853, 0.1127, 0.9078], ["Si", 0.1706, 0.6587, 0.6563], ["O", 0.1493, 0.3427, 0.9612], ["O", 0.0728, 0.307, 0.8764], ["O", 0.7098, 0.0058, 0.6857], ["O", 0.8619, 0.769, 0.8444], ["Er", 0.3635, 0.7715, 0.8329], ["O", 0.754, 0.7906, 0.699], ["O", 0.9796, 0.4823, 0.9662], ["Er", 0.9891, 0.3112, 0.9258], ["O", 0.5364, 0.0243, 0.6447], ["O", 0.1555, 0.8427, 0.9663], ["O", 0.4718, 0.4687, 0.9026], ["O", 0.5438, 0.5608, 0.7326], ["O", 0.1612, 0.3482, 0.8128], ["O", 0.1578, 0.8031, 0.645], ["O", 0.2494, 0.8293, 0.8038], ["O", 0.2085, 0.1855, 0.7562], ["O", 0.7679, 0.1946, 0.8686], ["O", 0.0454, 0.3906, 0.7242], ["Si", 0.1056, 0.0195, 0.742], ["Er", 0.9788, 0.8394, 0.6751], ["O", 0.9143, 0.5379, 0.8471], ["O", 0.2376, 0.1681, 0.8593], ["Si", 0.9338, 0.9216, 0.8276], ["O", 0.8881, 0.4867, 0.6912], ["Er", 0.4921, 0.3212, 0.9326], ["O", 0.4353, 0.4549, 0.8435], ["O", 0.5665, 0.7072, 0.8739], ["O", 0.9651, 0.9853, 0.963], ["O", 0.7739, 0.8455, 0.9194], ["Si", 0.8038, 0.9666, 0.7699], ["Si", 0.8193, 0.9808, 0.9443], ["O", 0.8043, 0.1189, 0.7686], ["Si", 0.1751, 0.774, 0.8845], ["Si", 0.34, 0.4519, 0.8139], ["O", 0.8401, 0.6326, 0.9627], ["Si", 0.096, 0.1672, 0.8744], ["O", 0.6928, 0.3603, 0.6428], ["O", 0.4723, 0.2936, 0.738], ["O", 0.5041, 0.8543, 0.9155], ["O", 0.108, 0.9983, 0.7076], ["Si", 0.4983, 0.4147, 0.7137], ["O", 0.6746, 0.2216, 0.6888], ["O", 0.845, 0.1437, 0.966], ["Er", 0.5502, 0.6802, 0.928], ["O", 0.6833, 0.3543, 0.9641], ["Si", 0.6318, 0.1473, 0.8462], ["O", 0.8235, 0.1841, 0.643], ["O", 0.1935, 0.3404, 0.644], ["O", 0.9535, 0.0418, 0.8535], ["O", 0.3547, 0.3628, 0.6931], ["O", 0.8543, 0.4382, 0.9178], ["O", 0.3473, 0.6986, 0.9605], ["O", 0.514, 0.7488, 0.7005], ["Er", 0.712, 0.9528, 0.88], ["O", 0.7628, 0.4391, 0.7641], ["O", 0.4295, 0.1551, 0.7852], ["O", 0.3812, 0.6157, 0.808], ["O", 0.6525, 0.8141, 0.6437], ["O", 0.3394, 0.2008, 0.6446], ["Si", 0.3868, 0.8447, 0.939], ["O", 0.0052, 0.7354, 0.8882], ["Si", 0.8443, 0.4886, 0.95], ["Si", 0.3385, 0.3451, 0.6576], ["O", 0.9678, 0.6884, 0.7905], ["O", 0.3202, 0.6777, 0.6426], ["O", 0.0327, 0.5181, 0.6415], ["O", 0.1497, 0.9158, 0.7591], ["O", 0.666, 0.8309, 0.7537], ["Si", 0.6527, 0.8392, 0.6783], ["O", 0.02, 0.6114, 0.7407], ["O", 0.6996, 0.5485, 0.8735], ["O", 0.5643, 0.9712, 0.8444], ["O", 0.6297, 0.4462, 0.6922], ["O", 0.081, 0.9525, 0.8118], ["Si", 0.6837, 0.1129, 0.665], ["O", 0.8188, 0.9244, 0.804], ["O", 0.3625, 0.1292, 0.9059], ["O", 0.8406, 0.67, 0.6439], ["Er", 0.6483, 0.2178, 0.7721], ["Si", 0.5432, 0.5452, 0.8703], ["Si", 0.3412, 0.1043, 0.8702], ["O", 0.1607, 0.645, 0.6916], ["Er", 0.1554, 0.9881, 0.9333], ["O", 0.2077, 0.66, 0.8691], ["Si", 0.8697, 0.6413, 0.8632], ["Er", 0.9583, 0.3711, 0.8389], ["O", 0.5081, 0.5026, 0.9624], ["Si", 0.1189, 0.8441, 0.7919], ["Er", 0.0524, 0.2972, 0.7658]]}, "structure_after_r2scan": {"lattice_angstrom": [[9.228, 5.328, 0.0], [-9.228, 5.328, 0.0], [0.0, 0.0, 45.118]], "sites_fractional": [["Si", 0.0045, 0.502, 0.6058], ["Si", 0.1659, 0.8308, 0.6077], ["Si", 0.002, 0.0006, 0.6084], ["Si", 0.1708, 0.3347, 0.6077], ["Si", 0.3347, 0.6693, 0.6063], ["Si", 0.3361, 0.1718, 0.6083], ["Si", 0.5014, 0.5014, 0.6068], ["Si", 0.667, 0.8308, 0.6072], ["Si", 0.5078, 0.0051, 0.6082], ["Si", 0.6742, 0.3407, 0.6071], ["Si", 0.8367, 0.6678, 0.6088], ["Si", 0.8339, 0.1695, 0.6071], ["C", 0.1695, 0.6695, 0.592], ["C", 0.3358, 0.0015, 0.5965], ["C", 0.1684, 0.1676, 0.5936], ["C", 0.335, 0.5028, 0.5932], ["C", 0.5027, 0.836, 0.5939], ["C", 0.5039, 0.3352, 0.5936], ["C", 0.6688, 0.6665, 0.5939], ["C", 0.8337, 0.0006, 0.5945], ["C", 0.6689, 0.1709, 0.5931], ["C", 0.8385, 0.5036, 0.593], ["C", 0.0028, 0.8347, 0.5938], ["C", 0.0031, 0.3332, 0.5941], ["Si", 0.1668, 0.6673, 0.551], ["Si", 0.3335, 0.0003, 0.5525], ["Si", 0.1668, 0.1666, 0.5519], ["Si", 0.3334, 0.5004, 0.5515], ["Si", 0.5005, 0.8338, 0.5518], ["Si", 0.5007, 0.3335, 0.5518], ["Si", 0.6671, 0.6663, 0.5519], ["Si", 0.8333, 0.9999, 0.5521], ["Si", 0.6668, 0.1674, 0.5515], ["Si", 0.8342, 0.5009, 0.5515], ["Si", 0.0005, 0.8333, 0.552], ["Si", 0.0006, 0.3329, 0.5517], ["C", 0.1667, 0.5, 0.5378], ["C", 0.3333, 0.8333, 0.5378], ["C", 0.1667, 1.0, 0.5378], ["C", 0.3333, 0.3333, 0.5378], ["C", 0.5, 0.6667, 0.5378], ["C", 0.5, 0.1667, 0.5378], ["C", 0.6667, 0.5, 0.5378], ["C", 0.8333, 0.8333, 0.5378], ["C", 0.6667, 1.0, 0.5378], ["C", 0.8333, 0.3333, 0.5378], ["C", 0.0, 0.6667, 0.5378], ["C", 0.0, 0.1667, 0.5378], ["Si", 0.1667, 0.5, 0.4958], ["Si", 0.3333, 0.8333, 0.4958], ["Si", 0.1667, 1.0, 0.4958], ["Si", 0.3333, 0.3333, 0.4958], ["Si", 0.5, 0.6667, 0.4958], ["Si", 0.5, 0.1667, 0.4958], ["Si", 0.6667, 0.5, 0.4958], ["Si", 0.8333, 0.8333, 0.4958], ["Si", 0.6667, 1.0, 0.4958], ["Si", 0.8333, 0.3333, 0.4958], ["Si", 0.0, 0.6667, 0.4958], ["Si", 0.0, 0.1667, 0.4958], ["C", 0.1667, 0.6667, 0.4818], ["C", 0.3333, 0.0, 0.4818], ["C", 0.1667, 0.1667, 0.4818], ["C", 0.3333, 0.5, 0.4818], ["C", 0.5, 0.8333, 0.4818], ["C", 0.5, 0.3333, 0.4818], ["C", 0.6667, 0.6667, 0.4818], ["C", 0.8333, 0.0, 0.4818], ["C", 0.6667, 0.1667, 0.4818], ["C", 0.8333, 0.5, 0.4818], ["C", 0.0, 0.8333, 0.4818], ["C", 0.0, 0.3333, 0.4818], ["Si", 0.1667, 0.6667, 0.44], ["Si", 0.3333, 0.0, 0.44], ["Si", 0.1667, 0.1667, 0.44], ["Si", 0.3333, 0.5, 0.44], ["Si", 0.5, 0.8333, 0.44], ["Si", 0.5, 0.3333, 0.44], ["Si", 0.6667, 0.6667, 0.44], ["Si", 0.8333, 0.0, 0.44], ["Si", 0.6667, 0.1667, 0.44], ["Si", 0.8333, 0.5, 0.44], ["Si", 0.0, 0.8333, 0.44], ["Si", 0.0, 0.3333, 0.44], ["C", 1.0, 0.5, 0.4261], ["C", 0.1667, 0.8333, 0.4261], ["C", 0.0, 0.0, 0.4261], ["C", 0.1667, 0.3333, 0.4261], ["C", 0.3333, 0.6667, 0.4261], ["C", 0.3333, 0.1667, 0.4261], ["C", 0.5, 0.5, 0.4261], ["C", 0.6667, 0.8333, 0.4261], ["C", 0.5, 1.0, 0.4261], ["C", 0.6667, 0.3333, 0.4261], ["C", 0.8333, 0.6667, 0.4261], ["C", 0.8333, 0.1667, 0.4261], ["Si", 1.0, 0.5, 0.3842], ["Si", 0.1667, 0.8333, 0.3842], ["Si", 0.0, 0.0, 0.3842], ["Si", 0.1667, 0.3333, 0.3842], ["Si", 0.3333, 0.6667, 0.3842], ["Si", 0.3333, 0.1667, 0.3842], ["Si", 0.5, 0.5, 0.3842], ["Si", 0.6667, 0.8333, 0.3842], ["Si", 0.5, 1.0, 0.3842], ["Si", 0.6667, 0.3333, 0.3842], ["Si", 0.8333, 0.6667, 0.3842], ["Si", 0.8333, 0.1667, 0.3842], ["C", 0.1667, 0.6667, 0.3702], ["C", 0.3333, 0.0, 0.3702], ["C", 0.1667, 0.1667, 0.3702], ["C", 0.3333, 0.5, 0.3702], ["C", 0.5, 0.8333, 0.3702], ["C", 0.5, 0.3333, 0.3702], ["C", 0.6667, 0.6667, 0.3702], ["C", 0.8333, 0.0, 0.3702], ["C", 0.6667, 0.1667, 0.3702], ["C", 0.8333, 0.5, 0.3702], ["C", 0.0, 0.8333, 0.3702], ["C", 0.0, 0.3333, 0.3702], ["H", 0.1667, 0.6667, 0.3465], ["H", 0.3333, 0.0, 0.3465], ["H", 0.1667, 0.1667, 0.3465], ["H", 0.3333, 0.5, 0.3465], ["H", 0.5, 0.8333, 0.3465], ["H", 0.5, 0.3333, 0.3465], ["H", 0.6667, 0.6667, 0.3465], ["H", 0.8333, 0.0, 0.3465], ["H", 0.6667, 0.1667, 0.3465], ["H", 0.8333, 0.5, 0.3465], ["H", 0.0, 0.8333, 0.3465], ["H", 0.0, 0.3333, 0.3465], ["Si", 0.9979, 0.4954, 0.0025], ["Si", 0.1609, 0.8332, 0.001], ["Si", 0.9914, 0.9957, 0.0002], ["Si", 0.1602, 0.3329, 0.9962], ["Si", 0.3324, 0.6694, 0.9982], ["Si", 0.3278, 0.1646, 0.9999], ["Si", 0.4984, 0.5, 0.9984], ["Si", 0.6658, 0.8364, 0.0018], ["Si", 0.4907, 0.9957, 0.9991], ["Si", 0.665, 0.3325, 0.0014], ["Si", 0.8329, 0.661, 0.9994], ["Si", 0.8332, 0.1623, 0.0009], ["C", 0.1656, 0.6657, 0.0133], ["C", 0.3301, 0.0001, 0.0144], ["C", 0.161, 0.1653, 0.0123], ["C", 0.3306, 0.5002, 0.0113], ["C", 0.4964, 0.8328, 0.0137], ["C", 0.4971, 0.3325, 0.0132], ["C", 0.6662, 0.666, 0.0126], ["C", 0.8308, 0.998, 0.0159], ["C", 0.6623, 0.1629, 0.0123], ["C", 0.8311, 0.4973, 0.0153], ["C", 0.9932, 0.8303, 0.0141], ["C", 0.998, 0.3305, 0.0146], ["Si", 0.1672, 0.6665, 0.0556], ["Si", 0.333, 0.0003, 0.0558], ["Si", 0.1652, 0.1665, 0.0549], ["Si", 0.3324, 0.5, 0.0545], ["Si", 0.4988, 0.833, 0.0557], ["Si", 0.4992, 0.3331, 0.0555], ["Si", 0.667, 0.6665, 0.0553], ["Si", 0.8334, 0.9997, 0.0566], ["Si", 0.6655, 0.1655, 0.0554], ["Si", 0.8329, 0.4997, 0.0565], ["Si", 0.9982, 0.8327, 0.0558], ["Si", 0.0002, 0.3324, 0.0559], ["C", 0.1667, 0.5, 0.0696], ["C", 0.3333, 0.8333, 0.0696], ["C", 0.1667, 1.0, 0.0696], ["C", 0.3333, 0.3333, 0.0696], ["C", 0.5, 0.6667, 0.0696], ["C", 0.5, 0.1667, 0.0696], ["C", 0.6667, 0.5, 0.0696], ["C", 0.8333, 0.8333, 0.0696], ["C", 0.6667, 1.0, 0.0696], ["C", 0.8333, 0.3333, 0.0696], ["C", 0.0, 0.6667, 0.0696], ["C", 0.0, 0.1667, 0.0696], ["Si", 0.1667, 0.5, 0.1116], ["Si", 0.3333, 0.8333, 0.1116], ["Si", 0.1667, 1.0, 0.1116], ["Si", 0.3333, 0.3333, 0.1116], ["Si", 0.5, 0.6667, 0.1116], ["Si", 0.5, 0.1667, 0.1116], ["Si", 0.6667, 0.5, 0.1116], ["Si", 0.8333, 0.8333, 0.1116], ["Si", 0.6667, 1.0, 0.1116], ["Si", 0.8333, 0.3333, 0.1116], ["Si", 0.0, 0.6667, 0.1116], ["Si", 0.0, 0.1667, 0.1116], ["C", 0.1667, 0.6667, 0.1256], ["C", 0.3333, 0.0, 0.1256], ["C", 0.1667, 0.1667, 0.1256], ["C", 0.3333, 0.5, 0.1256], ["C", 0.5, 0.8333, 0.1256], ["C", 0.5, 0.3333, 0.1256], ["C", 0.6667, 0.6667, 0.1256], ["C", 0.8333, 0.0, 0.1256], ["C", 0.6667, 0.1667, 0.1256], ["C", 0.8333, 0.5, 0.1256], ["C", 0.0, 0.8333, 0.1256], ["C", 0.0, 0.3333, 0.1256], ["Si", 0.1667, 0.6667, 0.1674], ["Si", 0.3333, 0.0, 0.1674], ["Si", 0.1667, 0.1667, 0.1674], ["Si", 0.3333, 0.5, 0.1674], ["Si", 0.5, 0.8333, 0.1674], ["Si", 0.5, 0.3333, 0.1674], ["Si", 0.6667, 0.6667, 0.1674], ["Si", 0.8333, 0.0, 0.1674], ["Si", 0.6667, 0.1667, 0.1674], ["Si", 0.8333, 0.5, 0.1674], ["Si", 0.0, 0.8333, 0.1674], ["Si", 0.0, 0.3333, 0.1674], ["C", 1.0, 0.5, 0.1813], ["C", 0.1667, 0.8333, 0.1813], ["C", 0.0, 0.0, 0.1813], ["C", 0.1667, 0.3333, 0.1813], ["C", 0.3333, 0.6667, 0.1813], ["C", 0.3333, 0.1667, 0.1813], ["C", 0.5, 0.5, 0.1813], ["C", 0.6667, 0.8333, 0.1813], ["C", 0.5, 1.0, 0.1813], ["C", 0.6667, 0.3333, 0.1813], ["C", 0.8333, 0.6667, 0.1813], ["C", 0.8333, 0.1667, 0.1813], ["Si", 1.0, 0.5, 0.2232], ["Si", 0.1667, 0.8333, 0.2232], ["Si", 0.0, 0.0, 0.2232], ["Si", 0.1667, 0.3333, 0.2232], ["Si", 0.3333, 0.6667, 0.2232], ["Si", 0.3333, 0.1667, 0.2232], ["Si", 0.5, 0.5, 0.2232], ["Si", 0.6667, 0.8333, 0.2232], ["Si", 0.5, 1.0, 0.2232], ["Si", 0.6667, 0.3333, 0.2232], ["Si", 0.8333, 0.6667, 0.2232], ["Si", 0.8333, 0.1667, 0.2232], ["C", 0.1667, 0.6667, 0.2372], ["C", 0.3333, 0.0, 0.2372], ["C", 0.1667, 0.1667, 0.2372], ["C", 0.3333, 0.5, 0.2372], ["C", 0.5, 0.8333, 0.2372], ["C", 0.5, 0.3333, 0.2372], ["C", 0.6667, 0.6667, 0.2372], ["C", 0.8333, 0.0, 0.2372], ["C", 0.6667, 0.1667, 0.2372], ["C", 0.8333, 0.5, 0.2372], ["C", 0.0, 0.8333, 0.2372], ["C", 0.0, 0.3333, 0.2372], ["H", 0.1667, 0.6667, 0.2609], ["H", 0.3333, 0.0, 0.2609], ["H", 0.1667, 0.1667, 0.2609], ["H", 0.3333, 0.5, 0.2609], ["H", 0.5, 0.8333, 0.2609], ["H", 0.5, 0.3333, 0.2609], ["H", 0.6667, 0.6667, 0.2609], ["H", 0.8333, 0.0, 0.2609], ["H", 0.6667, 0.1667, 0.2609], ["H", 0.8333, 0.5, 0.2609], ["H", 0.0, 0.8333, 0.2609], ["H", 0.0, 0.3333, 0.2609], ["Si", 0.7287, 0.3801, 0.6782], ["O", 0.2518, 0.8258, 0.9185], ["O", 0.4644, 0.9797, 0.9624], ["O", 0.9571, 0.0141, 0.7546], ["O", 0.4951, 0.1683, 0.8552], ["O", 0.327, 0.1678, 0.9634], ["O", 0.48, 0.4848, 0.643], ["Si", 0.9311, 0.5319, 0.7728], ["Si", 0.0293, 0.5124, 0.7133], ["Si", 0.3816, 0.25, 0.7696], ["Si", 0.6222, 0.7225, 0.7246], ["O", 0.2487, 0.9251, 0.8669], ["O", 0.7137, 0.226, 0.8178], ["O", 0.829, 0.0846, 0.917], ["O", 0.9825, 0.4255, 0.789], ["O", 0.4019, 0.389, 0.7876], ["O", 0.0015, 0.9935, 0.6439], ["O", 0.6755, 0.8578, 0.9656], ["O", 0.0812, 0.0961, 0.9076], ["Si", 0.1691, 0.6552, 0.6568], ["O", 0.1447, 0.3379, 0.9608], ["O", 0.0642, 0.2946, 0.877], ["O", 0.7064, 0.9988, 0.6861], ["O", 0.8609, 0.7545, 0.8445], ["Er", 0.3605, 0.7641, 0.8334], ["O", 0.7581, 0.7872, 0.6985], ["O", 0.9774, 0.4791, 0.9661], ["Er", 0.9813, 0.3047, 0.9267], ["O", 0.5347, 0.0185, 0.6446], ["O", 0.1535, 0.8414, 0.9662], ["O", 0.4714, 0.4662, 0.9035], ["O", 0.5502, 0.5565, 0.7329], ["O", 0.1578, 0.3354, 0.8128], ["O", 0.1563, 0.8006, 0.6456], ["O", 0.2509, 0.8258, 0.8047], ["O", 0.2137, 0.1813, 0.7566], ["O", 0.762, 0.183, 0.8692], ["O", 0.0493, 0.3825, 0.7258], ["Si", 0.1054, 0.016, 0.743], ["Er", 0.9819, 0.8416, 0.6742], ["O", 0.9104, 0.5209, 0.8479], ["O", 0.2355, 0.166, 0.8595], ["Si", 0.9293, 0.9084, 0.8285], ["O", 0.8879, 0.4714, 0.6923], ["Er", 0.4919, 0.3218, 0.9333], ["O", 0.4326, 0.4491, 0.8443], ["O", 0.5697, 0.7025, 0.8748], ["O", 0.9672, 0.9829, 0.9629], ["O", 0.772, 0.8392, 0.9193], ["Si", 0.8029, 0.9609, 0.7711], ["Si", 0.8212, 0.9755, 0.9441], ["O", 0.7983, 0.1104, 0.7702], ["Si", 0.1737, 0.7709, 0.8852], ["Si", 0.3362, 0.4433, 0.8146], ["O", 0.8387, 0.6301, 0.9626], ["Si", 0.0897, 0.1561, 0.8748], ["O", 0.6954, 0.3583, 0.643], ["O", 0.4749, 0.2901, 0.7383], ["O", 0.5064, 0.8508, 0.9157], ["O", 0.0991, 0.9903, 0.7086], ["Si", 0.5017, 0.41, 0.7138], ["O", 0.6689, 0.2127, 0.6885], ["O", 0.845, 0.1425, 0.9656], ["Er", 0.5516, 0.6777, 0.9281], ["O", 0.6811, 0.3524, 0.9639], ["Si", 0.6262, 0.136, 0.8469], ["O", 0.8216, 0.1777, 0.6432], ["O", 0.1947, 0.339, 0.6442], ["O", 0.9475, 0.0292, 0.8541], ["O", 0.3583, 0.3598, 0.6932], ["O", 0.851, 0.4313, 0.918], ["O", 0.3489, 0.6963, 0.9606], ["O", 0.5161, 0.7401, 0.7005], ["Er", 0.7074, 0.9455, 0.8811], ["O", 0.7626, 0.4311, 0.7652], ["O", 0.4348, 0.1524, 0.7855], ["O", 0.3734, 0.6064, 0.8093], ["O", 0.652, 0.8113, 0.6436], ["O", 0.3399, 0.1989, 0.6446], ["Si", 0.3891, 0.8423, 0.9392], ["O", 0.001, 0.7204, 0.8888], ["Si", 0.8429, 0.4863, 0.9499], ["Si", 0.3397, 0.3434, 0.6576], ["O", 0.9702, 0.677, 0.7916], ["O", 0.3187, 0.6757, 0.6428], ["O", 0.0313, 0.5163, 0.6417], ["O", 0.142, 0.906, 0.7598], ["O", 0.6731, 0.8256, 0.7533], ["Si", 0.6533, 0.8337, 0.6782], ["O", 0.0206, 0.6, 0.7417], ["O", 0.696, 0.5369, 0.8739], ["O", 0.5598, 0.9601, 0.8453], ["O", 0.6337, 0.4424, 0.6925], ["O", 0.0773, 0.9423, 0.8126], ["Si", 0.681, 0.1053, 0.6649], ["O", 0.8142, 0.9115, 0.8047], ["O", 0.3658, 0.132, 0.9064], ["O", 0.8424, 0.6708, 0.6442], ["Er", 0.6514, 0.2125, 0.7734], ["Si", 0.542, 0.539, 0.871], ["Si", 0.3381, 0.1019, 0.8709], ["O", 0.1594, 0.6361, 0.692], ["Er", 0.165, 0.9926, 0.9343], ["O", 0.2131, 0.6619, 0.8697], ["Si", 0.867, 0.6267, 0.8638], ["Er", 0.9486, 0.3529, 0.8392], ["O", 0.508, 0.5019, 0.9622], ["Si", 0.1173, 0.8359, 0.7927], ["Er", 0.048, 0.2834, 0.7667]]}, "definitions": "The barrier for holes is the channel's valence edge less the insulator's, and that for electrons is the insulator's conduction edge less the channel's. By our own rule, the glass's valence edge passes over one filled level for every 20 anions, which in oxides usually puts it 0.2 to 0.7 eV under the highest, and with nitrogen can put it further. Its conduction edge passes over up to as many empty levels that are spread over fewer than ten atoms.", "run_times": ["r²SCAN and HSE06 on the channel's crystal in our DFT code (8 atoms): 8 s on 16 vCPUs (Intel Xeon).", "melt, quench and vibrations of the glass with PET-MAD, 6 runs (114 atoms): 875 to 1,836 s each on 4 vCPUs (AMD EPYC, Intel Xeon).", "r²SCAN relaxation of the glass in our DFT code, 6 runs (114 atoms): 257 to 778 s each on 16 vCPUs (AMD EPYC, Intel Xeon).", "levels of the glass in our DFT code, once with HSE06 and twice with dielectric-dependent PBE0, 6 runs (114 atoms): 274 to 565 s each on 16 vCPUs (AMD EPYC).", "melt and quench of the insulator on the channel with PET-MAD, 10 runs (277 atoms): 993 to 1,587 s each on 16 vCPUs (AMD EPYC).", "r²SCAN relaxation of the stack in our DFT code, 10 runs (373 atoms): 217 to 837 s each on 16 vCPUs (AMD EPYC, Intel Xeon)."]}